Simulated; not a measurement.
{"formula": "BaSr2Ge3O9", "space_group": "P-1", "property": "spin–orbit splittings at the band edges", "method": {"name": "r²SCAN with spin–orbit coupling", "program": "dft", "known_error": "In our tests on 11 semiconductors with no atom heavier than tellurium, r²SCAN's split-off energies were typically 5% under the measured ones (in Carrier and Wei, arXiv:cond-mat/0403409), while its gaps are usually too narrow, and its spin splittings have had only one test against measurement (Sakano et al., arXiv:1205.3005)."}, "notes": ["The bands, and so the gap, were made self-consistent with spin–orbit coupling, with no atom moved.", "The crystal has an inversion, which with time reversal keeps every level twofold, so no band's spins are split.", "The remaining notes are on the crystal's structure and ground state.", "The gap in r²SCAN is typically 20 to 30% too narrow, by our tests."], "values": {"r²SCAN_gap_without_the_coupling_eV": 4.0, "r²SCAN_gap_with_the_coupling_eV": 4.01, "valence_top_at": "Γ", "conduction_bottom_at": "Γ", "valence_spin_splitting_meV": 0, "valence_spin_splitting_coefficient_α_eV_Å": 0, "conduction_spin_splitting_meV": 0, "conduction_spin_splitting_coefficient_α_eV_Å": 0}, "structure": {"cell": {"a": 7.096, "b": 7.099, "c": 10.084, "alpha": 70.09, "beta": 82.9, "gamma": 76.97}, "sites": [["Ba", "2i", 0.0629, 0.1913, 0.1487], ["Sr", "2i", 0.2653, 0.7451, 0.4965], ["Sr", "2i", 0.433, 0.5642, 0.1699], ["Ge", "2i", 0.0951, 0.3472, 0.7849], ["Ge", "2i", 0.2284, 0.2225, 0.5169], ["Ge", "2i", 0.4412, 0.9821, 0.8024], ["O", "2i", 0.0323, 0.3049, 0.6322], ["O", "2i", 0.1002, 0.599, 0.1056], ["O", "2i", 0.1167, 0.1473, 0.4077], ["O", "2i", 0.2257, 0.0975, 0.884], ["O", "2i", 0.234, 0.5308, 0.7472], ["O", "2i", 0.3515, 0.9864, 0.6408], ["O", "2i", 0.3753, 0.3979, 0.4452], ["O", "2i", 0.3795, 0.8746, 0.239], ["O", "2i", 0.4765, 0.2624, 0.0906]], "relaxed_in": "r²SCAN", "starting_structure": "a calculated one from the Open Quantum Materials Database"}, "ground_state": {"method": "r²SCAN", "program": "dft", "energy_above_hull_meV_per_atom": 0, "magnetic_order": "none"}, "notes_on_the_results": {"notes": ["Without the coupling, neither edge is a threefold level that lies clear of the other bands, so no split-off energy is given."]}, "run_times": {"this_property": ["r²SCAN+SOC single point with band energies (30 atoms, 24 k-points, with a search for the band edges over many further k-points): 36 s on 16 vCPUs (AMD EPYC)."]}}